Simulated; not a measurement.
{"formula": "Ba3Y2MoO9", "space_group": "Immm", "property": "refractive index and optical absorption", "method": {"name": "r²SCAN by independent particles, moved to HSE06's gap, without excitons, local fields, phonons or spin–orbit coupling", "program": "dft", "known_error": "In our tests on 54 crystals with direct gaps over 1.2 eV, it missed the refractive index measured below the gap by 3% on average, while Abbe numbers were about a quarter too high, and absorption near the edge was often only half the measured."}, "notes": ["The onsets share the error of HSE06's gap. In our tests on 25 oxides of early transition metals to which it gave 2 to 4 eV, HSE06 missed the measured gap, mostly an edge of absorption, by 0.4 eV on average, and was usually too wide.", "Coordinates of k are in the reciprocal axes of the conventional cell.", "The remaining notes are on the crystal's structure and ground state.", "The gap in r²SCAN is typically 20 to 30% too narrow, by our tests."], "caution": "Some of these results are doubtful; see the notes after them.", "values": {"refractive_index_at_long_wavelengths": 2.1, "electronic_permittivity": 4.41, "refractive_index_at_589_nm": 2.18, "birefringence_at_long_wavelengths": 0.001, "birefringence_at_589_nm": 0.004, "abbe_number": 18, "onset_of_direct_absorption_at_1_per_μm_eV": 2.92, "onset_above_band_gap_eV": 0.15, "onset_of_direct_absorption_at_10_per_μm_eV": 4.08, "direct_absorption_at_589_nm_per_μm": 0, "efficiency_of_an_ideal_solar_cell_0.5_μm_thick_by_direct_absorption_percent": 3.9}, "structure": {"cell": {"a": 6.029, "b": 8.54, "c": 18.07}, "sites": [["Ba", "4g", 0, 0.2381, 0], ["Ba", "8l", 0, 0.259, 0.3382], ["Y", "2b", 0, 0.5, 0.5], ["Y", "2c", 0.5, 0.5, 0], ["Y", "4i", 0, 0, 0.1719], ["Mo", "4j", 0.5, 0, 0.3348], ["O", "4h", 0, 0.2463, 0.5], ["O", "8l", 0, 0.2731, 0.1701], ["O", "8m", 0.2501, 0, 0.0899], ["O", "8m", 0.2698, 0, 0.2613], ["O", "8m", 0.2757, 0, 0.4108]], "relaxed_in": "r²SCAN", "starting_structure": "a calculated one from the Materials Project"}, "ground_state": {"method": "r²SCAN", "program": "dft", "energy_above_hull_meV_per_atom": 22, "magnetic_order": "none"}, "notes_on_the_results": {"notes": ["Every transition is moved up by 1.05 eV, which makes the least direct gap 2.78 eV, as in HSE06. That is also its band gap, to within 0.02 eV.", "The transition across r²SCAN's least direct gap, at the zone-boundary point k = (0, 0, 1), is forbidden or nearly so: its Kane energy 2|p|²/m is under 0.01 eV. The first transition at that point whose mean Kane energy is 1 eV or more lies 2.03 eV higher.", "Some polarisation reaches 1 per μm at 2.89 eV, but from 3.10 to 3.36 eV none does, and only at 3.47 eV do they all. By axis, it is first reached at 2.90 eV along a, 3.47 eV along b and 2.89 eV along c. In between, the strongest absorption falls back to 0.64 per μm, at 3.26 eV.", "Up to 10 eV, the mean ε₂, smoothed by 0.1 eV, has peaks of 5.0 at 5.1 eV and 6.1 at 8.2 eV.", "Sunlight (AM1.5G) offers 3.4 mA/cm² above the band gap of 2.76 eV, of which a film 500 nm thick on a mirror, with no reflection at its front, absorbs 1.7. With only the radiative loss of a perfect absorber with that gap, a film's efficiency would be 3.9%.", "A weaker band lies below the main absorption, and the onset at 1 per μm may be either's.", "The remaining notes are on the crystal's structure and ground state.", "The crystal lies 22 meV per atom above another structure of this formula, one built by analogy with a form of Ba₃Er₂MoO₉, in space group C2/c."]}, "run_times": {"this_property": ["HSE06 single point with band energies, 2 runs (30 atoms, 32 k-points): 35 s (bands at 1 k-point) and 58 s (bands at 6 k-points) on 16 vCPUs (AMD EPYC).", "r²SCAN single point with independent-particle optics (30 atoms, 48 k-points, 276 bands, k·p interpolation between the k-points): 3.3 min on 4 vCPUs (AMD EPYC).", "r²SCAN single point with independent-particle optics (30 atoms, 48 k-points, 1 k-point for the optics, 104 empty bands): 61 s on 4 vCPUs (AMD EPYC).", "Together these used 42 vCPU-minutes."]}}